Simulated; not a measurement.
{"formula": "Hf2Ir2BiSb", "space_group": "Pm", "property": "electric field gradients and quadrupole couplings", "method": {"name": "r²SCAN", "program": "dft", "known_error": "These runs use's own PAW data, which differ from the ground state's."}, "notes": ["Spin–orbit coupling is left out, which can move the gradients at and beside Hf, Ir, Bi and Sb. In our tests it moved some heavy elements' by next to nothing, and Bi's in Bi₂Se₃ by over half.", "The remaining notes are on the crystal's structure and ground state.", "The ground state's band edges weren't searched for again with spin–orbit coupling, so its gap with that may be too wide. The ground state's two gaps alone don't show whether spin–orbit coupling has inverted the bands.", "Without spin–orbit coupling, the gap in r²SCAN of a compound of Pb, Bi or Po can be far wider than the real one, as it is in PbTe and Bi₂Te₃.", "With spin–orbit coupling a gap in r²SCAN is usually too narrow, unless the bands are inverted, so it needn't be nearer the real one than the gap without."], "caution": "Some of these results are doubtful; see the notes after them.", "structure": {"cell": {"a": 11.012, "b": 4.493, "c": 11.021, "beta": 109.49}, "sites": [["Hf", "1a", 0, 0, 0], ["Hf", "1a", 0.2467, 0, 0.7486], ["Hf", "1a", 0.4979, 0, 0.4952], ["Hf", "1a", 0.7467, 0, 0.2477], ["Hf", "1b", 0.1219, 0.5, 0.3691], ["Hf", "1b", 0.3712, 0.5, 0.1248], ["Hf", "1b", 0.6245, 0.5, 0.8744], ["Hf", "1b", 0.8738, 0.5, 0.6226], ["Ir", "1a", 0.0027, 0, 0.7524], ["Ir", "1a", 0.2468, 0, 0.4911], ["Ir", "1a", 0.4964, 0, 0.2516], ["Ir", "1a", 0.752, 0, 0.002], ["Ir", "1b", 0.1232, 0.5, 0.1231], ["Ir", "1b", 0.3686, 0.5, 0.8737], ["Ir", "1b", 0.6245, 0.5, 0.6189], ["Ir", "1b", 0.8678, 0.5, 0.3682], ["Bi", "1a", 0.4978, 0, 0.999], ["Bi", "1a", 0.749, 0, 0.7486], ["Bi", "1a", 0.9976, 0, 0.4972], ["Bi", "1b", 0.3729, 0.5, 0.6225], ["Sb", "1a", 0.2474, 0, 0.2468], ["Sb", "1b", 0.1227, 0.5, 0.874], ["Sb", "1b", 0.6223, 0.5, 0.372], ["Sb", "1b", 0.8733, 0.5, 0.1231]], "relaxed_in": "r²SCAN", "starting_structure": "a calculated one from the Open Quantum Materials Database"}, "values": {"sites": {"Hf1": {"Vzz_1e21_V_per_m2": 1.51, "asymmetry": 0.35, "isotope": "177Hf", "quadrupole_coupling_size_MHz": 123, "highest_NQR_line_MHz": 26.0}, "Hf2": {"Vzz_1e21_V_per_m2": 2.5, "asymmetry": 0.32, "isotope": "177Hf", "quadrupole_coupling_size_MHz": 204, "highest_NQR_line_MHz": 43.3}, "Hf3": {"Vzz_1e21_V_per_m2": 0.43, "asymmetry": 0.93, "isotope": "177Hf", "quadrupole_coupling_size_MHz": 34.8, "highest_NQR_line_MHz": 6.77}, "Hf4": {"Vzz_1e21_V_per_m2": 3.65, "asymmetry": 0.42, "isotope": "177Hf", "quadrupole_coupling_size_MHz": 298, "highest_NQR_line_MHz": 62.6}, "Hf5": {"Vzz_1e21_V_per_m2": 1.07, "asymmetry": 0.76, "isotope": "177Hf", "quadrupole_coupling_size_MHz": 87.4, "highest_NQR_line_MHz": 17.6}, "Hf6": {"Vzz_1e21_V_per_m2": -1.84, "asymmetry": 0.26, "isotope": "177Hf", "quadrupole_coupling_size_MHz": 150, "highest_NQR_line_MHz": 31.9}, "Hf7": {"Vzz_1e21_V_per_m2": -1.6, "asymmetry": 0.77, "isotope": "177Hf", "quadrupole_coupling_size_MHz": 130, "highest_NQR_line_MHz": 26.2}, "Hf8": {"Vzz_1e21_V_per_m2": -3.53, "asymmetry": 0.39, "isotope": "177Hf", "quadrupole_coupling_size_MHz": 288, "highest_NQR_line_MHz": 60.8}, "Ir1": {"Vzz_1e21_V_per_m2": -4.86, "asymmetry": 0.93, "isotope": "191Ir", "quadrupole_coupling_size_MHz": 96.0, "highest_NQR_line_MHz": 54.5}, "Ir2": {"Vzz_1e21_V_per_m2": -3.62, "asymmetry": 0.05, "isotope": "191Ir", "quadrupole_coupling_size_MHz": 71.4, "highest_NQR_line_MHz": 35.7}, "Ir3": {"Vzz_1e21_V_per_m2": 4.07, "asymmetry": 0.1, "isotope": "191Ir", "quadrupole_coupling_size_MHz": 80.4, "highest_NQR_line_MHz": 40.2}, "Ir4": {"Vzz_1e21_V_per_m2": 4.35, "asymmetry": 1.0, "isotope": "191Ir", "quadrupole_coupling_size_MHz": 85.8, "highest_NQR_line_MHz": 49.5}, "Ir5": {"Vzz_1e21_V_per_m2": -1.03, "asymmetry": 0.15, "isotope": "191Ir", "quadrupole_coupling_size_MHz": 20.4, "highest_NQR_line_MHz": 10.2}, "Ir6": {"Vzz_1e21_V_per_m2": -3.99, "asymmetry": 0.0, "isotope": "191Ir", "quadrupole_coupling_size_MHz": 78.7, "highest_NQR_line_MHz": 39.3}, "Ir7": {"Vzz_1e21_V_per_m2": -3.61, "asymmetry": 0.09, "isotope": "191Ir", "quadrupole_coupling_size_MHz": 71.3, "highest_NQR_line_MHz": 35.7}, "Ir8": {"Vzz_1e21_V_per_m2": 4.52, "asymmetry": 1.0, "isotope": "191Ir", "quadrupole_coupling_size_MHz": 89.3, "highest_NQR_line_MHz": 51.5}, "Bi1": {"Vzz_1e21_V_per_m2": 2.72, "asymmetry": 0.14, "Vzz_axis": "at 78° to its shortest bond (to Ir)", "isotope": "209Bi", "quadrupole_coupling_size_MHz": 27.8, "highest_NQR_line_MHz": 4.62}, "Bi2": {"Vzz_1e21_V_per_m2": -1.54, "asymmetry": 0.96, "Vzz_axis": "along b", "isotope": "209Bi", "quadrupole_coupling_size_MHz": 15.7, "highest_NQR_line_MHz": 2.41}, "Bi3": {"Vzz_1e21_V_per_m2": -2.61, "asymmetry": 0.94, "Vzz_axis": "towards a neighbouring Ir", "isotope": "209Bi", "quadrupole_coupling_size_MHz": 26.6, "highest_NQR_line_MHz": 4.11}, "Bi4": {"Vzz_1e21_V_per_m2": -1.35, "asymmetry": 0.91, "Vzz_axis": "along b", "isotope": "209Bi", "quadrupole_coupling_size_MHz": 13.7, "highest_NQR_line_MHz": 2.13}, "Sb1": {"Vzz_1e21_V_per_m2": -1.73, "asymmetry": 0.56, "isotope": "121Sb", "quadrupole_coupling_size_MHz": 22.7, "highest_NQR_line_MHz": 6.44}, "Sb2": {"Vzz_1e21_V_per_m2": 0.66, "asymmetry": 0.27, "isotope": "121Sb", "quadrupole_coupling_size_MHz": 8.68, "highest_NQR_line_MHz": 2.57}, "Sb3": {"Vzz_1e21_V_per_m2": -0.99, "asymmetry": 0.15, "isotope": "121Sb", "quadrupole_coupling_size_MHz": 13.0, "highest_NQR_line_MHz": 3.87}, "Sb4": {"Vzz_1e21_V_per_m2": 1.04, "asymmetry": 0.95, "isotope": "121Sb", "quadrupole_coupling_size_MHz": 13.6, "highest_NQR_line_MHz": 3.64}}}, "ground_state": {"method": "r²SCAN", "program": "dft", "energy_above_hull_meV_per_atom": 0, "magnetic_order": "none"}, "notes_on_the_results": {"notes": ["The gradients are for atoms at rest. Vzz is the tensor's principal value of largest size. A coupling is the size of eQVzz/h, for the isotope's tabulated quadrupole moment Q (Stone, IAEA, INDC(NDS)-0833, 2021, and for Bi arXiv:2503.19488). A site's number counts its element's sites in the structure's order.", "By Löwdin's projections in the DFT code, Bi1's p orbital along the axis of Vzz holds 1.18 electrons, and the two across it 1.19 each on average; Bi2's p orbital along the axis of Vzz holds 1.19 electrons, and the two across it 1.19 each on average; Bi3's p orbital along the axis of Vzz holds 1.19 electrons, and the two across it 1.19 each on average. These counts move charge from anions to cations, so they compare only between sites with like neighbours, and to about 0.03 electron. In our tests an imbalance of under 0.2 electron followed the gradient poorly.", "The gradient at Ir1, Ir2, Ir3, Ir4, Ir5, Ir6, Ir7 and Ir8 is less sure than the known error says.", "Where the asymmetry is near 1, Vzz's sign and axis say little."]}, "run_times": {"this_property": ["r²SCAN single point with electric field gradients (24 atoms, 84 k-points): 5.7 min on 4 vCPUs (Intel Xeon).", "r²SCAN single point (24 atoms, 84 k-points): 57 s on 16 vCPUs (AMD EPYC).", "Together these used 38 vCPU-minutes."]}}